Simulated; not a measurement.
{"fragment": "CHCNH2", "formula": "C2H3N", "face": "NiSi(111)", "about": "Part of a network of reactions for the thermal atomic layer deposition of NiSi on itself. The slab was cut from the crystal at rev-vdW-DF2's lattice (a = 5.156, b = 3.364, c = 5.600 Å), and is 8.2 Å thick, with its lowest 57% of atoms held and Ni and Si outermost. In rev-vdW-DF2 it had the lowest surface energy, by only 1 to 3%, of 39 endings of 9 low-index faces that aren't polar, each in its smallest cell, at chemical potentials midway between those of the film's equilibria with its two neighbouring solids. In rev-vdW-DF2's tests of this slab with Cl, CO and an adatom, a finer k-mesh than the energies' moved an energy of adsorption by up to 0.01 eV (0.8%), a wider cell (where the site was the same) by 0.009 eV (0.7%), and more held layers by 0.03 eV (2.3%), where the percentages are of those energies' mean size.", "method": "Plane-wave PAW DFT. rev-vdW-DF2 made the structures and vibrations, from starts that learned potentials proposed, and r²SCAN+rVV10, optB88-vdW and RPBE are single points on those structures. optB88-vdW is close kin to rev-vdW-DF2, so their agreement shows little, and RPBE has no dispersion, so it binds large fragments too weakly. A star marks what is adsorbed. Each fragment is alone in its cell on a clean face, where a film that grows is crowded and rough. Energies are electronic, with no zero-point energy unless they say so. The slab is Ni42Si48, with its lowest 51 atoms held, in a cell of 1.16 nm² by 25 Å, with a dipole correction. Its k-mesh is 2×2 shifted for structures and 3×3 shifted for energies, which are extrapolated from a Gaussian smearing of 0.2 eV. Each energy had a search for lower electronic states. rev-vdW-DF2's also tested for a magnet, and the other methods have spin only where it found one. Free molecules and solids were relaxed in rev-vdW-DF2 too, in cells and meshes of their own, and each method has one cutoff for them and the slab. Atoms count as bonded within 1.22 times the sum of their covalent radii plus 0.1 Å, and hollows of different stacking aren't told apart. Wavenumbers are with the slab held still, so by the reduced mass the stretch of a bond to one of its atoms is too low, by up to about half where that atom is much the lighter.", "search": "The learned potential PET-MAD relaxed 112 starts, which were made by docking it at random sites. It then tried 64 changes to the lowest. Another learned potential relaxed 144 more starts. DFT relaxed 5 of the proposed structures.", "known_errors": ["Against 9 binding energies of H, O and small molecules on Ru, Rh and Ir, derived from measurements, the mean absolute error was 0.33 eV (29% of the mean size) in rev-vdW-DF2, 0.49 (43%) in r²SCAN+rVV10, 0.33 (29%) in optB88-vdW and 0.29 (25%) in RPBE. In rev-vdW-DF2, all of them were too strong. RPBE's error is mostly that of NH₃ and two alkanes, which it binds too weakly or not at all. In rev-vdW-DF2, 7 differences between them of over 0.2 eV (0.61 on average) were 25% off, and 100% had the right sign. So rev-vdW-DF2 missed our pass mark (0.2 eV and 25%, with differences under 50% off and 85% right in sign). Trends between faces are barely tested. No measured case had a halogen, a precursor or a large ligand, or was on Mo or a compound.", "A random 75 early fragments were searched again, about three times as hard and from another seed. In rev-vdW-DF2 that found a state over 0.1 eV lower (3% of a mean formation energy) in 6 of them, by at most 0.8 eV. The larger ones among them had had about 50 to 65 starts on PET-MAD, where later ones have 112."], "adsorption_energy_eV": {"reaction": "CHCNH2(g) → CHCNH2*", "rev-vdW-DF2": -3.22, "r²SCAN+rVV10": -3.56, "optB88-vdW": -3.15, "RPBE": -2.48, "range": "1.08 eV, 35% of their mean size (0.41 eV without RPBE)", "signs": "agree"}, "formation_energy_eV": {"reaction": "2 CH4(g) + NH3(g) → CHCNH2* + 4 H2(g)", "rev-vdW-DF2": 1.88, "r²SCAN+rVV10": 2.02, "optB88-vdW": 1.88, "RPBE": 2.77, "range": "0.89 eV, 42% of their mean size (0.14 eV without RPBE)", "signs": "agree"}, "desorption": {"about": "Whole, by detailed balance with an ideal gas, assuming that every collision sticks with no barrier, on 15 sites a nm². It may react sooner. The adsorbate's atoms vibrate harmonically on a rigid slab, with imaginary modes and those under 50 cm⁻¹ raised to that, which understates the entropy of what is loosely bound.", "°C": [200, 300, 400], "rev-vdW-DF2_zero_point_change_on_adsorbing_eV": 0.12, "free_energy_of_adsorption_at_10_Pa_eV": {"rev-vdW-DF2": [-1.77, -1.49, -1.2], "r²SCAN+rVV10": [-2.12, -1.83, -1.55], "optB88-vdW": [-1.71, -1.42, -1.13], "RPBE": [-1.04, -0.75, -0.46]}, "log10_rate_constant_per_s": {"rev-vdW-DF2": [-14.8, -9.0, -5.0], "r²SCAN+rVV10": [-18.5, -12.1, -7.6], "optB88-vdW": [-14.1, -8.4, -4.5], "RPBE": [-6.9, -2.5, 0.6], "range": [11.6, 9.6, 8.2], "range_without_RPBE": [4.4, 3.7, 3.1]}}, "in_rev-vdW-DF2": {"bonded": "C to 2 Si; C to 1 Si", "bonds_to_the_slab_Å": {"C1–Si(s)": [1.98, 1.99], "C3–Si(s)": [1.93]}, "own_bonds_Å": {"C1–H2": 1.1, "C1–C3": 1.45, "C3–N4": 1.33, "N4–H5": 1.02, "N4–H6": 1.02}, "bader_charge_e": -1.39, "bader_charges_e": {"C1": -1.07, "H2": 0.03, "C3": -0.04, "N4": -1.13, "H5": 0.4, "H6": 0.41}, "work_function_eV": {"clean": 4.92, "with_it": 3.75}, "largest_move_of_a_slab_atom_Å": 0.2, "wavenumbers_cm-1": "64 179 309 334 426 465 507 635 652 849 970 1089 1235 1403 1603 2964 3412 3526", "poses_and_their_eV_above_it_on_the_structures_mesh": [["C to 2 Si; C to 1 Si", 0.0], ["C to 1 Ni and 1 Si; C to 1 Si", 0.09], ["C to 1 Ni and 1 Si (×2)", 0.1], ["C to 2 Si; C to 1 Si", 0.17], ["C to 1 Si (×2)", 0.27]], "structure_Å": "C1 0.00 0.00 1.12; H2 -0.60 -0.37 1.97; C3 1.11 0.87 1.45; N4 1.36 1.25 2.70; H5 0.81 0.90 3.49; H6 2.12 1.89 2.91; Si(s) -1.04 0.88 -0.31; Si(s) 0.70 -1.29 -0.22; Si(s) 2.12 1.46 -0.08"}, "run_times": ["a search for a fragment's poses with the learned potential PET-MAD (96 atoms): 455 s on 16 vCPUs (AMD EPYC).", "relaxations with a learned potential, and not DFT (96 atoms): 21 s on one shared H100.", "rev-vdW-DF2 relaxation of a slab, 6 runs (90 to 96 atoms): 40 to 371 s each on 16 vCPUs (AMD EPYC, Intel Xeon).", "rev-vdW-DF2 single point on a slab, with a search for lower electronic states, 4 runs (90 to 96 atoms): 27 to 988 s each on 16 vCPUs (AMD EPYC, Intel Xeon).", "r²SCAN+rVV10 single point on a slab, with a search for lower electronic states, 2 runs (90 to 96 atoms): 126 to 143 s each on 16 vCPUs (AMD EPYC).", "optB88-vdW single point on a slab, with a search for lower electronic states, 2 runs (90 to 96 atoms): 44 to 57 s each on 16 vCPUs (AMD EPYC).", "RPBE single point on a slab, with a search for lower electronic states, 2 runs (90 to 96 atoms): 29 to 167 s each on 16 vCPUs (AMD EPYC, Intel Xeon).", "rev-vdW-DF2 force constants of an adsorbate by finite differences in the DFT code (96 atoms): 2,058 s on 16 vCPUs (Intel Xeon)."]}